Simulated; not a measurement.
{"formula": "Cs2NaFeCl6", "space_group": "Fm-3m", "property": "the optical frequencies, with the atoms that move in each", "method": {"name": "lattice dynamics at Γ, starting from the crystal as relaxed in rev-vdW-DF2", "program": "VASP 6.6.1", "run_in": "rev-vdW-DF2", "as_run": ["VASP calculated the vibrations at Γ from displacements in rev-vdW-DF2, for the relaxed crystal, in its magnetic order and averaged over that order's domains."], "in_general": "The harmonic frequencies at the zone centre of the primitive cell are calculated in the ground state's own method and magnetic order, for a metal or an insulator. They leave out the longitudinal shift, anharmonicity and the rest of the zone, so they can't show that a crystal is stable. Against 15 or more crystals' measurements, r²SCAN's and HSE06's highest frequency was typically 2 or 3% off, more if soft. Our DFT code gives the force constants, or VASP the forces on displaced atoms, from which our own scripts take them. The scripts impose the crystal's symmetry and the acoustic sum rule, and find the modes."}, "notes": ["VASP calculated the vibrations at Γ from displacements in rev-vdW-DF2, for the relaxed crystal, in its magnetic order and averaged over that order's domains."], "structure": {"cell": {"a": 10.302}, "sites": [["Cs", "8c", 0.25, 0.25, 0.25], ["Na", "4a", 0, 0, 0], ["Fe", "4b", 0.5, 0.5, 0.5], ["Cl", "24e", 0.2668, 0, 0]], "relaxed_in": "rev-vdW-DF2", "starting_structure": "a measured one from the Crystallography Open Database"}, "values": {"lowest_optical_vibration_at_Γ_in_cm⁻¹": 53, "highest_vibration_at_Γ_without_the_longitudinal_shift_in_cm⁻¹": 280}, "notes_on_the_results": {"notes": ["Optical vibrations at Γ in cm⁻¹, each with the element that has the largest share of its kinetic energy: 53 (×3, 99% Cs), 55 (×3, 100% Cl), 70 (×3, 51% Cs), 105 (×3, 100% Cl), 127 (×3, 48% Cl), 156 (×3, 99% Cl), 167 (×2, 100% Cl), 191 (×3, 52% Na), 238 (×3, 73% Cl), 280 (100% Cl). In a polar crystal these are the transverse frequencies.", "Each element's frequency in cm⁻¹, if one of its atoms moved in every primitive cell, all in step, with the other atoms held, as a root mean square over sites and directions: Cs 54, Na 160, Fe 176 and Cl 152. The root mean square of all the frequencies at Γ, with the three acoustic ones as zero, is 142 cm⁻¹."]}, "run_times": {"this_calculation": ["VASP, rev-vdW-DF2 forces in one displaced cell for Γ phonons, 24 runs (20 atoms, spin-polarised): from 6.9 min (72 k-points) to 41 min (256 k-points) on 16 vCPUs, summing to 7.1 h."]}}